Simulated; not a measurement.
{"step": "CH3CHNCH3* → CH3CNCH3* + H*", "face": "CsCl-type RuSi(110)", "about": "Part of a network of reactions for the thermal atomic layer deposition of RuSi on itself. The slab was cut from the crystal at rev-vdW-DF2's lattice (a = 2.931 Å), and is 6.3 Å thick, with its lowest 50% of atoms held and Ru and Si outermost. In rev-vdW-DF2 it had the lowest surface energy of 8 endings of 5 low-index faces that aren't polar, each in its smallest cell, at chemical potentials midway between those of the film's equilibria with its two neighbouring solids. In rev-vdW-DF2's tests of this slab with Cl, CO and an adatom, a finer k-mesh than the energies' moved an energy of adsorption by up to 0.03 eV (1.5%), a wider cell (where the site was the same) by 0.02 eV (1.1%), and more held layers by 0.04 eV (2.2%), where the percentages are of those energies' mean size. The film is taken to be this form of the crystal, though it may grow in another, or be amorphous.", "method": "Plane-wave PAW DFT in our DFT code. rev-vdW-DF2 made the structures and vibrations, from starts that learned potentials proposed, and r²SCAN+rVV10, optB88-vdW and RPBE are single points on those structures. optB88-vdW is close kin to rev-vdW-DF2, so their agreement shows little, and RPBE has no dispersion, so it binds large fragments too weakly. A star marks what is adsorbed. Each fragment is alone in its cell on a clean face, where a film that grows is crowded and rough. Energies are electronic, with no zero-point energy unless they say so. The slab is Ru32Si32, with its lowest 32 atoms held, in a cell of 0.97 nm² by 25 Å, with a dipole correction. Its k-mesh is 2×2 shifted for structures and 3×3 for energies, which are extrapolated from a Gaussian smearing of 0.2 eV. Each energy had a search for lower electronic states. rev-vdW-DF2's also tested for a magnet, and the other methods have spin only where it found one. Wavenumbers are with the slab held still, so by the reduced mass the stretch of a bond to one of its atoms is too low, by up to about half where that atom is much the lighter. Reactants and products are each at their lowest found, and apart, from runs that aren't among those timed here. Free molecules and solids were relaxed in rev-vdW-DF2 too, in cells and meshes of their own, and each method has one cutoff for them and the slab. Atoms count as bonded within 1.22 times the sum of their covalent radii plus 0.1 Å, and hollows of different stacking aren't told apart.", "search": "The learned potential PET-MAD began 18 scans and 40 guesses with the bonds half made, and refined the lowest, which it also tried at 24 other places. Another learned potential climbed from 32 copies of the lowest tops. DFT tried 4 of the lowest paths, and a lower one may exist. Moves between sites and conformers are taken to be faster than the step. One calculator jumped between all these structures, which is the likely cause of any warning on its trajectory's energy.", "known_errors": ["Against 15 barriers of small molecules on Ru, Rh, Ir and NiAl, derived from measurements (three are those of functionals that match molecular beams, one of them RPBE), the mean absolute error was 0.41 eV (46% of the mean size) in rev-vdW-DF2, 0.50 (55%) in r²SCAN+rVV10, 0.35 (39%) in optB88-vdW and 0.16 (18%) in RPBE. On average rev-vdW-DF2 put the 7 from the gas 0.56 eV (77%) too low, the 5 splittings on the surface 0.29 eV (31%) too low and the 3 recombinations 0.28 eV (22%) too high. In rev-vdW-DF2, 29 differences between them of over 0.2 eV (0.87 on average) were 58% off, and 86% had the right sign. So rev-vdW-DF2 missed our pass mark (0.2 eV and 25%, with differences under 50% off and 85% right in sign). RPBE met it. Trends between faces are barely tested. No measured case had a halogen, a precursor or a large ligand, or was on Mo or a silicide.", "A random 162 steps were searched again on PET-MAD alone, about three times as hard and from another seed. In rev-vdW-DF2 its top was over 0.1 eV lower (about 14% of a typical barrier) in 24, and that much higher in 11. Only 10 of the lower ones were converged saddles that lead to the products, and those were at most 0.5 eV lower.", "As a test of the program alone, VASP made r²SCAN+rVV10 single points on the same structures for 1099 steps of smaller fragments without spin. Its barriers differed from our DFT code's by a mean 0.004 eV (0.6% of their mean size), and by at most 0.03."], "outcome": "The top is a saddle that was converged on DFT's forces, with a negative curvature along its mode. DFT relaxations from its two sides gave the structures before and after it. Those could stop at 0.05 eV/Å, so either may be a shelf and no true minimum.", "top_above_the_reactants_eV": {"rev-vdW-DF2": 0.43, "r²SCAN+rVV10": 0.49, "optB88-vdW": 0.55, "RPBE": 0.67, "range": "0.24 eV, 45% of their mean size (0.12 eV without RPBE)"}, "top_above_the_free_molecule_eV": {"rev-vdW-DF2": -0.66, "r²SCAN+rVV10": -0.73, "optB88-vdW": -0.57, "RPBE": 0.48, "range": "1.21 eV, 198% of their mean size (0.16 eV without RPBE)", "signs": "differ, but only by RPBE's"}, "reaction_energy_eV": {"rev-vdW-DF2": -0.07, "r²SCAN+rVV10": 0.01, "optB88-vdW": 0.0, "RPBE": 0.14, "range": "0.21 eV, of values near zero (0.08 eV without RPBE)", "signs": "differ, but only by RPBE's"}, "rates": {"about": "By transition-state theory, at kT/h over the highest in free energy of the top and the two sides, with no tunnelling, diffusion or count of equivalent paths. Where two fragments meet, a constant is per site, and is to be multiplied by both coverages. The adsorbate's atoms vibrate harmonically on a rigid slab, with imaginary modes and those under 50 cm⁻¹ raised to that, which understates the entropy of what is loosely bound.", "°C": [200, 300, 400], "forward": {"rev-vdW-DF2_zero_point_change_to_the_top_eV": -0.15, "rev-vdW-DF2_prefactor_over_the_top_at_300_°C_per_s": "1.4e+12", "log10_rate_constant_per_s": {"rev-vdW-DF2": [9.1, 9.6, 10.1], "r²SCAN+rVV10": [8.4, 9.1, 9.6], "optB88-vdW": [7.9, 8.6, 9.2], "RPBE": [6.5, 7.6, 8.3], "range": [2.6, 2.0, 1.8], "range_without_RPBE": [1.2, 1.0, 0.9]}}, "backward": {"rev-vdW-DF2_zero_point_change_to_the_top_eV": 0.0, "rev-vdW-DF2_prefactor_over_the_top_at_300_°C_per_s": "1.5e+12", "log10_rate_constant_per_s": {"rev-vdW-DF2": [6.7, 7.7, 8.3], "r²SCAN+rVV10": [6.9, 7.8, 8.5], "optB88-vdW": [6.3, 7.3, 8.0], "RPBE": [6.5, 7.5, 8.2], "range": [0.6, 0.5, 0.5], "range_without_RPBE": [0.6, 0.5, 0.5]}}, "from_the_gas": {"about": "Of an ideal gas that is trapped at every collision, and then either leaves or takes this step, on 15 sites a nm².", "collisions_per_site_and_s_at_10_Pa": [11000.0, 9700.0, 9000.0], "log10_chance_per_collision": {"rev-vdW-DF2": [0.0, 0.0, 0.0], "r²SCAN+rVV10": [0.0, 0.0, 0.0], "optB88-vdW": [0.0, 0.0, -0.1], "RPBE": [-9.0, -8.1, -7.4], "range": [9.0, 8.1, 7.4], "range_without_RPBE": [0.0, 0.0, 0.1]}}}, "in_rev-vdW-DF2": {"apart": {"CH3CHNCH3*": "N to 1 Ru", "CH3CNCH3*": "C to 1 Ru; N to 1 Ru", "H*": "H to 1 Ru"}, "along_the_path": {"before": {"eV_against_the_top_on_the_structures_mesh": -0.45, "parting_C5–H6_Å": 1.1, "bonded": "N to 1 Ru"}, "top": {"eV_against_the_top_on_the_structures_mesh": 0.0, "parting_C5–H6_Å": 1.53, "bonded": "C to 1 Ru; H to 1 Ru; N to 1 Ru"}, "after": {"eV_against_the_top_on_the_structures_mesh": -0.23, "parting_C5–H6_Å": 2.7, "bonded": "C to 1 Ru; H to 2 Ru and 1 Si; N to 1 Ru"}}, "at_the_top": {"bonds_to_the_slab_Å": {"C5–Ru(s)": [2.12], "H6–Ru(s)": [1.67], "N7–Ru(s)": [2.13]}, "own_bonds_Å": {"C1–C5": 1.5, "C5–N7": 1.31, "N7–C8": 1.46}, "bader_charge_e": -0.23, "bader_charges_e": {"C1": 0.02, "C5": 0.45, "N7": -1.13, "C8": 0.33}, "work_function_eV": {"clean": 5.14, "with_it": 4.08}, "d_band_centre_of_the_bonded_atoms_when_clean_eV": -1.33, "largest_move_of_a_slab_atom_Å": 0.24, "wavenumbers_cm-1": "622i 65 104 105 113 143 233 275 287 363 505 629 645 896 967 1028 1067 1075 1125 1334 1370 1407 1418 1426 1443 1507 1786 2922 2926 2979 2988 3026 3048", "structure_Å": "C1 0.00 0.00 3.19; H2 0.72 -0.82 3.36; H3 0.56 0.93 3.02; H4 -0.61 0.11 4.09; C5 -0.84 -0.33 1.98; H6 -1.37 1.01 1.46; N7 -1.72 -1.29 1.96; C8 -2.00 -2.15 3.11; H9 -1.82 -1.64 4.06; H10 -3.05 -2.48 3.06; H11 -1.36 -3.05 3.07; Ru(s) -0.60 0.53 0.06; Ru(s) -2.33 -1.70 -0.04"}}, "notes": ["No barrier was sought between the gas and its adsorbed state."], "run_times": ["a search for a fragment's poses with the learned potential PET-MAD (75 atoms): 635 s on 16 vCPUs (Intel Xeon).", "a search for a step's saddles with the learned potential PET-MAD (75 atoms): 869 s on 16 vCPUs (AMD EPYC).", "rev-vdW-DF2 search for a saddle and its ends in our DFT code, with the learned potential PET-MAD choosing the steps, 2 runs (75 atoms): 343 to 578 s each on 16 vCPUs (AMD EPYC).", "rev-vdW-DF2 relaxation of a slab in our DFT code (64 atoms): 22 s on 16 vCPUs (AMD EPYC).", "rev-vdW-DF2 single point on a slab in our DFT code, with a search for lower electronic states, 3 runs (64 to 75 atoms): 13 to 551 s each on 16 vCPUs (AMD EPYC, Intel Xeon).", "r²SCAN+rVV10 single point on a slab in our DFT code, with a search for lower electronic states, 2 runs (64 to 75 atoms): 79 to 208 s each on 16 vCPUs (AMD EPYC, Intel Xeon).", "optB88-vdW single point on a slab in our DFT code, with a search for lower electronic states, 2 runs (64 to 75 atoms): 22 to 35 s each on 16 vCPUs (AMD EPYC).", "RPBE single point on a slab in our DFT code, with a search for lower electronic states, 2 runs (64 to 75 atoms): 19 to 29 s each on 16 vCPUs (AMD EPYC).", "searches for saddles and their ends with a learned potential, and not DFT (75 atoms): 19 s on one shared H100.", "rev-vdW-DF2 force constants of an adsorbate by finite differences in our DFT code, 2 runs (75 atoms): 315 to 547 s each on 16 vCPUs (AMD EPYC)."]}